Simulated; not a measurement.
{"formula": "MnTi4N5", "space_group": "I4/mmm", "property": "orbital make-up of the electronic states", "method": {"name": "r²SCAN, with Löwdin's projections of the states", "program": "our DFT code", "known_error": "In our tests on 61 crystals, our DFT code and VASP agreed within 0.05 eV on a centre and 1 point on a share nine times in ten, but another choice of orbitals often changes a share by 10 to 60% of itself, and typically moves a centre by 0.1 eV, or by 0.3 for an early metal's d and 0.7 for a metal's p."}, "notes": ["Our DFT code projects the states on free atoms' orbitals, made orthogonal by Löwdin's method, and our own script averages over energy, so counts and shares are approximate.", "A shell's centre is the mean energy of the middle 80% of its filled states, over all its element's atoms, and its marks are the means around their 10% and 90% points. Its count includes its share of the bonds, so a formally empty shell has one too.", "What a shell has below the lowest energy that is counted, as in the 2s bands of N, O and F, is left out, so its count can be short.", "Energies are from the Fermi level, and states are counted down to −12 eV. A shell may have gaps between its marks, so its centre is a mean and needn't be a level. Weight in a distant band can pull a mark far out, and the centre too.", "Densities of states are of both spins, and are converged to about 5%, except beside narrow peaks and in dips. Those at the Fermi level are averaged over about 0.1 eV, so beside a steep edge they take in its tail.", "The rest of the states lies in shells that aren't named, such as most elements' outer s, or in no orbital, as between the atoms. Most metals' empty p shells aren't projected on, so their neighbours' counts and shares take in part of that weight.", "The remaining notes are on the crystal's structure and ground state.", "r²SCAN can give a metal moments that are too large, or that the real one lacks, and can choose the wrong order."], "structure": {"cell": {"a": 2.982, "c": 21.309}, "sites": [["Mn", "2a", 0, 0, 0], ["Ti", "4e", 0, 0, 0.2009], ["Ti", "4e", 0, 0, 0.4011], ["N", "2b", 0, 0, 0.5], ["N", "4e", 0, 0, 0.1015], ["N", "4e", 0, 0, 0.3004]], "relaxed_in": "r²SCAN", "starting_structure": "a calculated one, made by putting other elements into a structure from the Materials Project or the Crystallography Open Database and relaxing it with the learned potential PET-OMat"}, "values": {"filled_shells": {"Mn 3d": {"electrons_per_atom": 5.3, "centre_eV": -3.62, "lower_mark_eV": -6.3, "upper_mark_eV": -1.0}, "Ti 3d": {"electrons_per_atom": 2.4, "centre_eV": -4.15, "lower_mark_eV": -6.9, "upper_mark_eV": -0.4}, "N 2p": {"electrons_per_atom": 4.2, "centre_eV": -5.45, "lower_mark_eV": -7.2, "upper_mark_eV": -3.1}}, "states_at_the_fermi_level_per_eV_per_atom": 0.36, "mean_states_per_eV_per_atom_in_ranges_from_the_fermi_level": {"−1.5 to 0 eV": 0.28, "−0.3 to 0 eV": 0.34, "0 to 0.3 eV": 0.43, "0 to 1.5 eV": 0.63}, "shares_at_the_fermi_level_percent": {"Ti 3d": 70, "N 2p": 15, "Mn 3d": 12, "the rest": 3}, "states_at_the_fermi_level_per_eV_per_atom_of_its_element": {"Mn 3d": 0.43, "Ti 3d": 0.63, "N 2p": 0.11}}, "ground_state": {"method": "r²SCAN", "program": "our DFT code", "energy_above_hull_meV_per_atom": 14, "magnetic_order": "antiferromagnetic"}, "notes_on_the_results": {"notes": ["Within 1.5 eV of the Fermi level the density of states, per eV and atom and averaged over about 0.1 eV, is highest (1.15) at the upper end of that range. Within 1.5 eV of the Fermi level it is lowest (0.20) at the lower end of that range."]}, "run_times": {"this_property": ["Our DFT code, r²SCAN single point with density of states (20 atoms, 9×9×9 k-mesh, 16×16×16 k-mesh for the density of states, spin-polarised): 2.5 min on 16 vCPUs (AMD EPYC)."]}}